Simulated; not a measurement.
{"formula": "Ca3Ag2In4", "space_group": "C2/m", "property": "surface energy and work function", "of": {"face": "(0 0 1)", "termination": "CaIn, with Ag at 0.81 Å beneath it as cut"}, "method": {"name": "r²SCAN on a slab", "program": "dft"}, "notes": ["The cut breaks 14.7 Ca–In (3.46 Å), 7.3 Ca–Ag (3.25 Å), 3.7 Ca–Ca (3.80 Å) and 3.7 In–In (2.88 Å) bonds per nm², for the two new faces together.", "The slab is bare and stoichiometric. A learned potential (PET-OMat) chose its cut and starting positions, from which r²SCAN relaxed it."], "caution": "Some of these results are doubtful; see the notes after them.", "structure": {"cell": {"a": 11.287, "b": 4.837, "c": 9.3, "beta": 115.08}, "sites": [["Ca", "2a", 0, 0, 0], ["Ca", "4i", 0.3199, 0, 0.3569], ["Ag", "4i", 0.409, 0, 0.738], ["In", "4i", 0.0228, 0, 0.3591], ["In", "4i", 0.2619, 0, 0.9189]], "relaxed_in": "r²SCAN", "starting_structure": "a calculated one from the Alexandria database", "slab": {"atoms": 18, "thickness_A": 16.8, "surface_cell": {"a": 4.84, "b": 6.14, "gamma": 113.2}}}, "values": {"surface_energy_J_per_m2": null, "work_function_eV": null}, "ground_state": {"method": "r²SCAN", "program": "dft", "energy_above_hull_meV_per_atom": 2, "magnetic_order": "none"}, "notes_on_the_results": {"notes": ["More than 3.5 Å below the face, neighbouring atoms move 1.4 Å against each other as the slab relaxes, so it may no longer be a piece of this crystal. So its figures are unreliable, and none is given as a value."], "on_the_method": {"known_error": "None applies, since it gives no value."}}, "run_times": {"this_property": ["The learned potential PET-OMat, first guess at the structure, which DFT may not use (9 atoms): 7 s on 4 vCPUs (AMD EPYC).", "The learned potential PET-OMat, screening and relaxations of candidate slabs, 3 runs (at most 112 atoms): from 52 s (1 face) to 6.0 min (16 faces) on 16 vCPUs (AMD EPYC), summing to 8.0 min.", "r²SCAN relaxation in a fixed cell, 5 runs (cell with vacuum): from 30 s (18 atoms, 64 k-points, 5 steps) to 2.6 min (27 atoms, 64 k-points, 5 steps) on 16 vCPUs, summing to 6.4 min.", "r²SCAN single point, 9 runs: from 19 s (18 atoms, 144 k-points, cell with vacuum) to 1.7 min (54 atoms, 42 k-points, cell with vacuum) on 16 vCPUs, summing to 8.9 min.", "Together these used 6.2 vCPU-hours.", "These runs were for 5 cuts of its faces together."]}}